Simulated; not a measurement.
{"formula": "TiB2", "space_group": "P6/mmm", "property": "relaxed structure and ground state", "method": {"name": "vdW-DF2", "program": "VASP 6.6.1", "in_general": "The crystal is relaxed with density functional theory in VASP, a plane-wave PAW code, using vdW-DF2, a nonlocal van der Waals functional, with spin. DFT starts from a learned potential's guess (PET-MAD or PET-OMat) where that lies near the starting structure, and from the starting structure too where the guess goes far. A few collinear magnetic orders are tried wherever a moment survives, and the relaxation keeps the starting symmetry unless such an order lowers it. All this is at 0 K, for perfectly ordered crystals, without zero-point energy, spin–orbit coupling or a Hubbard U. VASP gives the energies, forces and stresses, and our own optimiser moves the atoms and the cell, with the stress corrected for the finite cutoff."}, "values": {"volume_Å3_per_atom": 8.83, "density_g_per_cm3": 4.35, "formation_energy_eV_per_atom": -0.896, "band_gap_eV": 0.0, "magnetic_order": "none"}, "structure": {"cell": {"a": 3.044, "c": 3.303}, "sites": [["Ti", "1a", 0, 0, 0], ["B", "2d", "1/3", "2/3", 0.5]], "relaxed_in": "vdW-DF2", "starting_structure": "a measured one from the Crystallography Open Database", "before_relaxation": {"space_group": "P6/mmm", "cell": {"a": 3.029, "c": 3.228}, "sites": [["Ti", "1a", 0, 0, 0], ["B", "2d", "1/3", "2/3", 0.5]]}}, "measured": ["Measured at an unlisted temperature: a = 3.029 Å and c = 3.228 Å (Möhr et al., Zeitschrift für anorganische und allgemeine Chemie, 1996; COD 2002799). The relaxed volume is 3.3% larger."], "notes_on_the_results": {"notes": ["Relaxed TiB₂: space group P6/mmm, 3 atoms in the primitive cell, 8.83 Å³ per atom, 4.35 g/cm³", "Neighbours: Ti has 12 B at 2.41 Å and 8 Ti (6 at 3.04 and 2 at 3.30 Å). B has 3 B at 1.76 Å and 6 Ti at 2.41 Å.", "Formation energy: −0.896 eV per atom, from hcp Ti (space group P6_3/mmc) and α-rhombohedral B (space group R-3m).", "Magnetism: no moments. No lower state came from starting with parallel spins.", "Band gap (vdW-DF2): none, so it is a metal. Its electrons could fill whole bands, but these overlap the next by at least 0.82 eV. The density of states at the Fermi level, averaged over about 0.1 eV, is 0.14 per eV per atom."]}, "run_times": {"this_calculation": ["VASP, vdW-DF2 single point, 3 runs (3 atoms, light settings): from 10 s (1,210 k-points) to 38 s (1,210 k-points, spin-polarised) on 16 vCPUs (AMD EPYC), summing to 76 s.", "The learned potential PET-OMat, finite-difference Hessian to precondition DFT's relaxation, 2 runs (3 atoms): 13 to 14 s each on 4 vCPUs (Intel Xeon).", "VASP, vdW-DF2 relaxation, 2 runs (3 atoms): 48 s (900 k-points, 4 steps) and 79 s (4,800 k-points, 3 steps) on 16 vCPUs.", "VASP, vdW-DF2 single point with band energies (3 atoms, 2,028 k-points, bands at 1,371 k-points): 58 s on 16 vCPUs (AMD EPYC).", "Together these used 71 vCPU-minutes."]}}